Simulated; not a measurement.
{"property": "formation energy and charge levels of a defect in a 2D semiconductor or insulator", "host": "monolayer PtS₂ (1T)", "formula": "PtS2", "defect": "an adatom of Bi", "symbol": "Bi_ad", "series": ["Adatoms on monolayer PtS₂, with what is put in changing", "Monolayers with Bi as an adatom, with the host changing"], "method": "Plane-wave PAW DFT in our DFT code, on a free-standing monolayer that repeats only in its plane, with no symmetry and no vibrations. r²SCAN+rVV10 made 109 rough relaxations in a cell of 36 sites at one k-point, from different sites, remade bonds, random moves and net spins, and from the lowest neutral shapes among 120 relaxations in the learned potential PET-MAD and in another. r²SCAN+rVV10 relaxed the lowest few at each charge in the main cell of 75 sites at Γ, and HSE06, which has no dispersion here, relaxed the lowest few of those, and each charge's shape at the next. r²SCAN+rVV10 also tried HSE06's lowest. rev-vdW-DF2 relaxed only r²SCAN+rVV10's lowest, or failing that HSE06's. Each of these three functionals has its own lattice, which is held. Forces were brought under 0.025 eV/Å. The charges from −2 to +2 were tried. The screened hybrid is a single point on HSE06's structure. It is r²SCAN with a share of exact exchange that follows the sheet's calculated screening, from 7% at short range to 100% at long range. Spin–orbit coupling is only in the values that name it, which are single points with any moment along the normal. Each listed charge's lowest state in the main cell was tested by our DFT code's search for lower electronic states. A charged cell is corrected to a lone defect by our own form of the dielectric-slab correction (after Komsa and others, Phys. Rev. X 4, 031044), with r²SCAN+rVV10's static polarisabilities and the far atoms' potentials.", "lab_check_and_known_error": "This kind missed its lab check for levels, sites and ionisation energies, and passed it for the type of doping. The levels were measured by tunnelling in Mo and W dichalcogenides on substrates, while these sheets are free, and are themselves uncertain by 0.1 to 0.35 eV. With spin–orbit shifts added, HSE06's one-electron levels missed 21 measured depths by 0.30 eV on average (14% of the gap, against a mark of 10%), mostly by being shallower, and ordered 87% of clearly different pairs rightly. Its charge transition levels missed 12 by 0.29 eV (15%), the screened hybrid's by 0.27 (14%), and both ordered only 55% rightly. HSE06 had the measured type of doping in 24 of 26 cases, and the site, shape or spin in 10 of 14, some of them measured on thicker crystals, and two hosts' ionisation energies missed by 3% on average. Before doubtful measurements were set aside those were 25 of 29, 10 of 15 and, for three hosts, 6%. No formation energy was checked against a measurement. In r²SCAN+rVV10, and mostly in Mo and W dichalcogenides, a cell about twice as large moved formation energies and levels by 0.02 eV on average (under 1% of the mean energy or gap), though a shallow carrier's can move by 0.2. In that functional VASP repeated 49 formation energies to 0.02 eV on average (0.7% of their mean size), and 99 levels to under 0.01 eV (0.3% of the gap). In 59 cases from across this kind, a search with three times the starts found an HSE06 state that was over 0.1 eV lower (4% of a typical gap) at 10 of 195 charges, by up to 0.85 eV, though at none in a Mo or W dichalcogenide.", "definitions": "A defect counts as named while its guests stay near their sites and no other atom leaves its own by most of a bond. Other defects of the same atoms, such as swaps, weren't searched in full. Charge transition levels are thermodynamic, between the lowest shapes and spins found at each charge, and include the weakly screened energy of charging a sheet in vacuum. Of the band gaps, only the screened hybrid's and G₀W₀'s have that energy too, so a level just beyond another method's edge (a negative depth) can be inside a free sheet's gap. The screened hybrid's depths can be a few tenths of an eV too large, as its gap is mostly wider than G₀W₀'s and lacks spin–orbit coupling. A substrate or a dielectric would narrow the gap, and make donors and acceptors shallower. A carrier spreads over the cell if its mean weight on the outer half of the atoms is over 60% of that on all. A charge that is only such a carrier isn't counted, and a method that doesn't hold a charge has no value for its levels. A defect that is positive at mid-gap acts as a donor, and one that is negative as an acceptor, while a neutral one may still be a deep trap. There two charges are given where a level lies within 0.1 eV, and a neutral defect's spread carrier counts as given up. The screening length is 2π times the in-plane polarisability. One-electron levels are Kohn–Sham eigenvalues above that method's valence band, aligned by the far atoms with no charge correction. They're among the ten bands on either side of the last filled one, less those that spread over the cell. Without spin or spin–orbit coupling each holds two electrons. HSE06's solid reservoirs have r²SCAN+rVV10's cells, which are scaled to its own minimum unless they hold layers, chains or molecules. In a limit that is rich in one of the host's elements, the monolayer sets the other's, and no further compound is considered. A method in which the monolayer is unstable against its elements has no such limits. Heights count from the bent sheet, and nearest atoms are in Å from the defect's middle, with z along the normal. Moments are Hirshfeld's. A small v is a vacancy.", "notes": ["HSE06 suits metals poorly, so its formation energies that rest on metallic Pt are less sure, though the levels don't rest on that. In HSE06, r²SCAN+rVV10 and rev-vdW-DF2 that metal has a cohesion of about 4.9, 6.1 and 5.9 eV an atom.", "Bi_ad(+1) ended with other moments in r²SCAN+rVV10 with spin–orbit coupling than it started with.", "In r²SCAN+rVV10 the level to the charge -2 lies well inside the conduction band, and isn't listed."], "host_values": {"lattice_constants_Å": {"HSE06": [3.525], "r²SCAN+rVV10": [3.524], "rev-vdW-DF2": [3.551]}, "bonds_in_HSE06_Å": {"Pt–S": [2.38]}, "band_gap_eV": {"HSE06": 2.69, "screened hybrid": 3.16, "r²SCAN+rVV10": 2.06, "rev-vdW-DF2": 1.76, "r²SCAN+rVV10 with spin–orbit coupling": 2.02, "G₀W₀ from r²SCAN, on HSE06's structure": 3.03}, "valence_band_from_the_vacuum_eV": {"HSE06": -7.02, "screened hybrid": -7.26, "r²SCAN+rVV10": -6.68, "rev-vdW-DF2": -6.56, "r²SCAN+rVV10 with spin–orbit coupling": -6.6}, "static_screening_length_in_r²SCAN+rVV10_Å": 37.1, "carriers_trapped_by_the_perfect_sheet": {"about": "In the same cells and methods, the sheet with no defect was searched for a pair of holes or of electrons that traps itself, from joined atoms and broken bonds, and in HSE06 for a single carrier, from a few distortions. A positive depth means that they are lower trapped than in the band, and a negative one that the state is metastable. No barrier to trapping was calculated, and none of this was checked against a measurement.", "states": [{"carriers": "an electron", "structure_in_HSE06": "No bond is made or broken. The largest moment is 0.37 μB, on Pt.", "transition": "(0/-1)", "below_the_conduction_band_eV": {"HSE06": -0.29, "screened hybrid": 0.0}}, {"carriers": "a hole", "structure_in_HSE06": "No bond is made or broken. The largest moment is 0.27 μB, on S.", "transition": "(+1/0)", "above_the_valence_band_eV": {"HSE06": -0.38}}]}, "formation_energy_eV_per_formula_unit": {"HSE06": -1.43, "r²SCAN+rVV10": -1.1, "rev-vdW-DF2": -0.99}}, "formation_energy_when_neutral_eV": {"caution": "Some of these results are doubtful; see the notes after them.", "from solid Bi (R-3m)": {"HSE06": 1.8, "r²SCAN+rVV10": 1.73, "rev-vdW-DF2": 1.61}, "notes_on_the_results": {"caution": ["The defect overlaps its images, so this value depends on the cell's size. In r²SCAN+rVV10 it moves by +0.14 eV from Γ to the zone's boundary."]}}, "energy_released_as_the_free_neutral_atom_joins_the_sheet_eV": {"HSE06": 0.5, "r²SCAN+rVV10": 0.81, "rev-vdW-DF2": 1.17}, "charge_with_the_Fermi_level_at_mid_gap": {"HSE06": "0", "screened hybrid": "0", "r²SCAN+rVV10": "0", "rev-vdW-DF2": "0"}, "charges_stable_within_the_gap": {"HSE06": [1, 0, -1], "screened hybrid": [1, 0, -1]}, "charge_transition_levels": [{"transition": "(+2/+1)", "from_the_vacuum_eV": {"HSE06": -7.24, "screened hybrid": -7.28, "r²SCAN+rVV10": -7.19, "rev-vdW-DF2": -7.03, "r²SCAN+rVV10 with spin–orbit coupling": -7.36}, "above_the_valence_band_eV": {"HSE06": -0.22, "screened hybrid": -0.01, "r²SCAN+rVV10": -0.51, "rev-vdW-DF2": -0.47, "r²SCAN+rVV10 with spin–orbit coupling": -0.76}, "below_the_conduction_band_eV": {"HSE06": 2.91, "screened hybrid": 3.17, "r²SCAN+rVV10": 2.57, "rev-vdW-DF2": 2.23, "r²SCAN+rVV10 with spin–orbit coupling": 2.78}, "notes_on_the_results": {"caution": ["In HSE06 the perfect sheet's own level for trapped holes is deeper than this one or within 0.2 eV of it, so in this step the defect holds them little better, if at all."]}}, {"transition": "(+1/0)", "caution": "Some of these results are doubtful; see the notes after them.", "from_the_vacuum_eV": {"HSE06": -5.84, "screened hybrid": -5.85, "r²SCAN+rVV10": -5.89, "rev-vdW-DF2": -6.16, "r²SCAN+rVV10 with spin–orbit coupling": -5.57}, "above_the_valence_band_eV": {"HSE06": 1.17, "screened hybrid": 1.42, "r²SCAN+rVV10": 0.79, "rev-vdW-DF2": 0.4, "r²SCAN+rVV10 with spin–orbit coupling": 1.03}, "below_the_conduction_band_eV": {"HSE06": 1.51, "screened hybrid": 1.74, "r²SCAN+rVV10": 1.28, "rev-vdW-DF2": 1.36, "r²SCAN+rVV10 with spin–orbit coupling": 0.98}, "notes_on_the_results": {"caution": ["The defect overlaps its images, so this value depends on the cell's size. In r²SCAN+rVV10 it moves by +0.13 eV from Γ to the zone's boundary."]}}, {"transition": "(0/-1)", "from_the_vacuum_eV": {"HSE06": -5.17, "screened hybrid": -5.17, "r²SCAN+rVV10": -5.14, "rev-vdW-DF2": -5.24, "r²SCAN+rVV10 with spin–orbit coupling": -5.02}, "above_the_valence_band_eV": {"HSE06": 1.85, "screened hybrid": 2.1, "r²SCAN+rVV10": 1.54, "rev-vdW-DF2": 1.33, "r²SCAN+rVV10 with spin–orbit coupling": 1.58}, "below_the_conduction_band_eV": {"HSE06": 0.84, "screened hybrid": 1.06, "r²SCAN+rVV10": 0.52, "rev-vdW-DF2": 0.43, "r²SCAN+rVV10 with spin–orbit coupling": 0.44}}], "agreement_of_the_methods": "HSE06, r²SCAN+rVV10 and rev-vdW-DF2 agree on the sign of the formation energy from the elements, and span 0.19 eV, or 11% of the largest. HSE06, screened hybrid, r²SCAN+rVV10 and rev-vdW-DF2 agree on its charge at mid-gap. From the vacuum, the 4 functionals' (+2/+1) levels span 0.25 eV, or 9% of HSE06's gap. From the vacuum, the 4 functionals' (+1/0) levels span 0.32 eV, or 12% of HSE06's gap. From the vacuum, the 4 functionals' (0/-1) levels span 0.10 eV, or 4% of HSE06's gap.", "states": [{"charge": 2, "method": "HSE06", "net_spin_μB": 1, "structure": "One Bi lies 2.04 Å beyond the sheet's outer plane of atoms, bridging two atoms, with 2 S at 2.63 Å.", "largest_moments_μB": ["Bi 0.81"], "Bader_charges_e": ["Bi +1.10"], "one_electron_levels_in_the_gap_eV": {"HSE06": ["1.67: up, empty, 46% on S, 28% on Pt, 26% on Bi", "1.88: up, empty, 41% on Bi, 37% on S, 22% on Pt", "2.52: up, empty, 61% on S, 39% on Pt", "2.62: up, empty, 61% on S, 39% on Pt", "2.65: up, empty, 60% on S, 39% on Pt", "1.43: down, empty, 51% on Bi, 33% on S, 16% on Pt", "1.87: down, empty, 42% on S, 32% on Bi, 27% on Pt", "2.08: down, empty, 39% on S, 36% on Bi, 25% on Pt", "2.52: down, empty, 61% on S, 39% on Pt", "2.62: down, empty, 61% on S, 39% on Pt"], "r²SCAN+rVV10 with spin–orbit coupling": ["0.45: empty", "1.17: empty", "1.26: empty", "1.51: empty", "1.62: empty", "1.80 (×2): empty", "1.92 (×3): empty", "1.94: empty"]}, "charge_correction_eV": 3.81, "nearest_atoms": ["Bi 0.00 0.00 3.32", "S 0.96 -1.40 1.32", "S -0.73 1.54 1.32", "Pt -0.80 -0.46 0.01", "S -2.56 -1.48 1.25"]}, {"charge": 1, "method": "HSE06", "net_spin_μB": 2, "structure": "One Bi lies 2.56 Å beyond the sheet's outer plane of atoms, in line with a site of S along the normal, with 1 S at 2.58 Å.", "largest_moments_μB": ["Bi 1.78"], "Bader_charges_e": ["Bi +0.66"], "one_electron_levels_in_the_gap_eV": {"HSE06": ["0.05 (×2): up, filled, 55% on Bi, 34% on S, 11% on Pt", "2.35: up, empty, 48% on S, 33% on Pt, 19% on Bi", "2.13 (×2): down, empty, 51% on Bi, 32% on S, 17% on Pt", "2.51: down, empty, 54% on S, 37% on Pt, 9% on Bi"], "r²SCAN+rVV10 with spin–orbit coupling": ["0.06 (×2): filled", "1.21 (×2): empty", "1.80 (×2): empty"]}, "charge_correction_eV": 1.06, "nearest_atoms": ["Bi 0.00 0.00 3.81", "S 0.00 0.00 1.23", "Pt 0.00 -2.06 0.04", "Pt -1.78 1.03 0.04", "Pt 1.79 1.03 0.04", "S -1.76 -3.07 1.25", "S -3.54 0.01 1.25", "S 1.77 -3.07 1.25", "S -1.77 3.07 1.25", "S 3.55 0.01 1.25", "S 1.78 3.07 1.25"], "next_states_found": [{"higher_by_eV": {"HSE06": 0.22}, "net_spin_μB": 0, "structure": "One Bi lies 2.00 Å beyond the sheet's outer plane of atoms, bridging two atoms, with 2 S at 2.61 Å."}, {"higher_by_eV": {"HSE06": 0.32}, "net_spin_μB": 0, "structure": "One S lies 0.49 Å outwards and 0.82 Å sideways from a site of S, with 2 Pt at 2.40 Å and 1 Bi at 2.55 Å. From it, that site's other neighbours are 1 Pt at 3.53 Å. One Bi lies 1.32 Å beyond the sheet's outer plane of atoms, in a hollow, with 3 S at 2.55 and 2.75 (×2) Å and 1 Pt at 2.66 Å. The sheet bends by 0.2 Å across the cell."}]}, {"charge": 0, "method": "HSE06", "net_spin_μB": 1, "structure": "One S lies 0.45 Å outwards and 0.92 Å sideways from a site of S, with 2 Pt at 2.38 Å and 1 Bi at 2.50 Å. From it, that site's other neighbours are 1 Pt at 3.50 Å. One Bi lies 1.45 Å outwards and 1.37 Å sideways from a site of S, with 3 S at 2.50, 3.00 and 3.03 Å and 1 Pt at 2.70 Å. The sheet bends by 0.2 Å across the cell.", "largest_moments_μB": ["Bi 0.66"], "Bader_charges_e": ["S -0.46", "Bi +0.83"], "one_electron_levels_in_the_gap_eV": {"HSE06": ["0.67: up, filled, 61% on S, 27% on Pt, 12% on Bi", "0.90: up, filled, 49% on Bi, 37% on S, 14% on Pt", "0.69: down, filled, 62% on S, 27% on Pt, 11% on Bi", "2.12: down, empty, 40% on S, 39% on Bi, 22% on Pt"], "r²SCAN+rVV10 with spin–orbit coupling": ["0.44: filled", "0.53: filled", "0.81: filled", "1.42: empty", "1.98: empty"]}, "nearest_atoms": ["S 1.00 -0.57 1.88", "Bi -1.00 0.57 2.87", "Pt 2.06 0.85 0.30", "Pt 0.30 -2.20 0.30", "Pt -1.71 1.00 0.30", "S 0.19 1.80 -0.82", "S -1.46 -1.05 -0.82", "S 3.92 -0.16 1.36", "S 2.10 -3.30 1.36", "S -3.52 -0.06 1.37", "S -1.70 3.10 1.37", "S 1.99 -1.14 -0.99", "S 2.00 2.95 1.44", "S -1.55 -3.20 1.44"], "next_states_found": [{"higher_by_eV": {"HSE06": 0.32}, "net_spin_μB": 3, "structure": "One Bi lies 2.41 Å beyond the sheet's outer plane of atoms, in line with a site of S on the sheet's far side along the normal, with 3 S at 3.13 Å."}, {"higher_by_eV": {"HSE06": 0.32}, "net_spin_μB": 1, "structure": "One Bi lies 2.40 Å beyond the sheet's outer plane of atoms, leaning from its nearest atom, with 1 S at 2.53 Å."}]}, {"charge": -1, "method": "HSE06", "net_spin_μB": 0, "structure": "One S lies 1.25 Å outwards and 1.39 Å sideways from a site of S, with 1 Pt at 2.36 Å and 1 Bi at 2.42 Å. From it, that site's other neighbours are 2 Pt at 3.92 Å. One Bi lies 0.90 Å outwards and 0.99 Å sideways from a site of S, with 1 S at 2.42 Å and 2 Pt at 2.72 Å. The sheet bends by 0.3 Å across the cell.", "Bader_charges_e": ["S -0.58", "Bi +0.95"], "one_electron_levels_in_the_gap_eV": {"HSE06": ["0.05: filled, 85% on S, 15% on Pt", "0.10: filled, 77% on S, 20% on Pt", "0.23: filled, 81% on S, 17% on Pt", "0.63: filled, 58% on S, 26% on Pt, 15% on Bi", "0.85: filled, 63% on S, 27% on Pt, 10% on Bi"], "r²SCAN+rVV10 with spin–orbit coupling": ["0.07 (×2): filled", "0.20 (×2): filled", "0.48 (×2): filled", "0.78 (×2): filled"]}, "charge_correction_eV": 0.78, "nearest_atoms": ["S 0.00 -1.26 2.77", "Bi 0.00 1.13 2.37", "Pt 1.81 1.23 0.35", "Pt -1.81 1.23 0.35", "Pt 0.00 -2.12 0.57", "S -1.62 -0.88 -0.65", "S 1.62 -0.88 -0.65", "S 0.00 2.10 -0.88", "S -1.89 -3.16 1.51", "S 1.89 -3.16 1.50", "S 1.85 3.37 1.34", "S -1.85 3.37 1.34", "S -3.61 0.18 1.47", "S 3.61 0.17 1.47"], "next_states_found": [{"higher_by_eV": {"HSE06": 0.51}, "net_spin_μB": 0, "structure": "One S lies 0.43 Å outwards and 0.87 Å sideways from a site of S, with 2 Pt at 2.37 Å and 1 Bi at 2.46 Å. From it, that site's other neighbours are 1 Pt at 3.45 Å. One Bi lies 1.48 Å outwards and 1.36 Å sideways from a site of S, with 3 S at 2.46 and 3.02 (×2) Å and 1 Pt at 2.73 Å. The sheet bends by 0.2 Å across the cell."}]}], "lowest_neutral_shapes_of_the_search": [{"method": "r²SCAN+rVV10, roughly, in the small cell", "above_the_lowest_eV": 0.0, "net_spin_μB": 1, "structure": "One S lies 0.42 Å outwards and 0.88 Å sideways from a site of S, with 2 Pt at 2.38 Å and 1 Bi at 2.50 Å. From it, that site's other neighbours are 1 Pt at 3.46 Å. One Bi lies 1.46 Å beyond the sheet's outer plane of atoms, bridging two atoms, with 3 S at 2.50 and 2.98 (×2) Å and 1 Pt at 2.71 Å."}, {"method": "r²SCAN+rVV10, roughly, in the small cell", "above_the_lowest_eV": 0.11, "net_spin_μB": 3, "structure": "One Bi lies 2.31 Å beyond the sheet's outer plane of atoms, in line with a site of S on the sheet's far side along the normal, with 3 S at 2.99 and 3.06 (×2) Å."}, {"method": "r²SCAN+rVV10, roughly, in the small cell", "above_the_lowest_eV": 0.15, "net_spin_μB": 1, "structure": "One Bi lies 2.38 Å beyond the sheet's outer plane of atoms, leaning from its nearest atom, with 1 S at 2.51 Å."}, {"method": "r²SCAN+rVV10, roughly, in the small cell", "above_the_lowest_eV": 0.29, "net_spin_μB": 1, "structure": "One S lies 1.25 Å outwards and 1.35 Å sideways from a site of S, with 1 Pt at 2.39 Å and 1 Bi at 2.40 Å. From it, that site's other neighbours are 2 Pt at 3.88 and 3.90 Å. One Bi lies 0.98 Å outwards and 1.03 Å sideways from a site of S, with 1 S at 2.40 Å and 2 Pt at 2.79 Å. The sheet bends by 0.2 Å across the cell."}], "run_times": ["r²SCAN+rVV10 single point in our DFT code (36 atoms): 13 s on 4 vCPUs (AMD EPYC).", "r²SCAN+rVV10 rough relaxations of the search, up to eight in turn, in our DFT code, 19 runs (37 atoms): 71 to 4,379 s each on 4 vCPUs (AMD EPYC, Intel Xeon).", "relaxations with a learned potential, and not DFT (37 atoms): 12 s on one shared H100.", "relaxations with the learned potential PET-MAD, and not DFT (37 atoms): 57 s on 16 vCPUs (Intel Xeon).", "r²SCAN+rVV10 single point in our DFT code, 6 runs (75 to 76 atoms): 23 to 131 s each on 16 vCPUs (AMD EPYC, Intel Xeon).", "r²SCAN+rVV10 relaxation in our DFT code, 15 runs (76 atoms): 82 to 262 s each on 16 vCPUs (AMD EPYC, AMD EPYC 9755, Intel Xeon, Intel Xeon 6975P-C).", "HSE06 single point in our DFT code (75 atoms): 12 s on one H200.", "HSE06 relaxation in our DFT code, 11 runs (76 atoms): 95 to 1,382 s each on 16 vCPUs (AMD EPYC, AMD EPYC 9755, Intel Xeon, Intel Xeon 6975P-C).", "HSE06 search for a lower electronic state in our DFT code, 5 runs (76 atoms): 18 to 42 s each on one H100.", "r²SCAN+rVV10 search for a lower electronic state in our DFT code, 5 runs (76 atoms): 119 to 723 s each on 16 vCPUs (AMD EPYC, Intel Xeon).", "screened hybrid single point in our DFT code (75 atoms): 20 s on one H200.", "screened hybrid single point with a search for a lower electronic state in our DFT code, 4 runs (76 atoms): 44 to 66 s each on one H100.", "rev-vdW-DF2 single point in our DFT code (75 atoms): 12 s on 16 vCPUs (AMD EPYC).", "rev-vdW-DF2 relaxation with a search for a lower electronic state in our DFT code, 4 runs (76 atoms): 66 to 254 s each on 16 vCPUs (AMD EPYC, Intel Xeon).", "r²SCAN+rVV10 spin–orbit single point in our DFT code (75 atoms): 12 s on one H200.", "r²SCAN+rVV10 spin–orbit single point with a search for a lower electronic state in our DFT code, 4 runs (76 atoms): 16 to 68 s each on one H100."]}